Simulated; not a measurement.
{"formula": "Zr2VPd", "space_group": "P4/mmm", "property": "electric field gradients and quadrupole couplings", "method": {"name": "r²SCAN", "program": "our DFT code", "known_error": "In our tests on 74 crystals, none a known magnet or with a U, 83 quadrupole couplings lay typically 10% from the measured ones, but small ones can be far off, and in four salts with nearly degenerate d orbitals Fe's Mössbauer splittings were mostly 1.6 to 3 times too large."}, "notes": ["The gradients are for atoms at rest. Vzz is the tensor's principal value of largest size. A coupling is the size of eQVzz/h, for the isotope's tabulated quadrupole moment Q (Stone, IAEA, INDC(NDS)-0833, 2021).", "The gradient at Pd is what is left of large parts that cancel. In our repeats of gradients over 0.3 × 10²¹ V/m² that passed our other checks, our DFT code's and VASP's sizes differed by over a quarter at 3 of 36 sites of Pd and 12 of 55 of Pt.", "The gradients are those of the magnetic state, whose order, uneven filling of the orbitals or slight distortion can give a site a gradient or an asymmetry that the structure's symmetry forbids. Where it makes a site's atoms differ, the largest is given. An NQR line leaves out the hyperfine field of that order, which would split it.", "The remaining notes are on the crystal's structure and ground state.", "r²SCAN can give a metal moments that are too large, or that the real one lacks, and can choose the wrong order."], "caution": "Some of these results are doubtful; see the notes after them.", "values": {"sites": {"Zr": {"Vzz_1e21_V_per_m2": 0.79, "asymmetry": 0.0, "isotope": "91Zr", "quadrupole_coupling_size_MHz": 3.38, "highest_NQR_line_MHz": 1.01}, "V": {"Vzz_1e21_V_per_m2": 3.67, "asymmetry": 0.0, "Vzz_axis": "along c", "isotope": "51V", "quadrupole_coupling_size_MHz": 4.62, "highest_NQR_line_MHz": 0.989}, "Pd": {"Vzz_1e21_V_per_m2": -9.37, "asymmetry": 0.0, "isotope": "105Pd", "quadrupole_coupling_size_MHz": 150, "highest_NQR_line_MHz": 44.9}}}, "structure": {"cell": {"a": 3.347, "c": 6.627}, "sites": [["Zr", "2g", 0, 0, 0.2463], ["V", "1c", 0.5, 0.5, 0], ["Pd", "1d", 0.5, 0.5, 0.5]], "relaxed_in": "r²SCAN", "starting_structure": "a calculated one from the Alexandria database"}, "ground_state": {"method": "r²SCAN", "program": "our DFT code", "energy_above_hull_meV_per_atom": 17, "magnetic_order": "antiferromagnetic"}, "notes_on_the_results": {"notes": ["By Löwdin's projections, V's d orbitals hold 3.90 electrons, and dxy + dx²−y² − (dxz + dyz)/2 − dz² is −0.01, with z along the axis of Vzz. These counts move charge from anions to cations, so they compare only between sites with like neighbours, and to about 0.03 electron. A positive imbalance makes Vzz more positive, but uneven p orbitals, which aren't counted, often outweigh it.", "At Zr and Pd, a coarser mesh of k-points may change the gradient by up to a quarter, or by 0.04 × 10²¹ V/m² where it is small."]}, "run_times": {"this_property": ["Our DFT code, r²SCAN single point with electric field gradients, 2 runs (8 atoms, spin-polarised): 46 s (1,350 k-points) and 53 s (2,592 k-points) on 16 vCPUs (Intel Xeon).", "Our DFT code, r²SCAN single point (8 atoms, 1,452 k-points, spin-polarised): 32 s on 16 vCPUs (Intel Xeon).", "Together these used 35 vCPU-minutes."]}}